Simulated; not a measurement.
{"material": "amorphous Al₆₉Si₃₁ oxide", "nominal_atomic_percent": {"Al": 25.99, "O": 62.34, "Si": 11.68}, "how_its_cells_were_made": "The learned potential PET-MAD-S 1.6 cooled 6 melts of about 100 atoms (starting temperature 3700 to 4400 K) at 81 to 96 K/ps, with its pressure corrected to DFT's, to 45% of their starting temperature, and then to 300 K in a few ps. VASP, in r²SCAN+rVV10 without spin, then relaxed each glass's atoms and volume at 0 K. Springs kept the hot anions from pairing. So fast a quench leaves more disorder than a real glass has, and the composition may really crystallise or unmix.", "cell": "Number 6 of 6. One cell's values scatter about the glass's.", "atoms_in_the_cell": {"Al": 26, "O": 61, "Si": 11}, "structure": {"method": "A learned potential's quench, last relaxed in r²SCAN+rVV10 by our DFT code.", "cubic_cell_side_angstrom": 10.493, "positions_angstrom": {"Al": [[3.67, 5.8, 0.94], [6.72, 7.08, 0.07], [7.48, 1.16, 5.74], [1.69, 9.9, 8.41], [3.82, 5.28, 7.01], [6.99, 9.26, 7.32], [2.57, 10.01, 3.57], [3.38, 4.63, 4.3], [6.23, 4.11, 6.45], [4.07, 8.45, 7.67], [0.45, 1.04, 5.72], [9.73, 8.09, 9.76], [9.76, 1.8, 1.75], [8.09, 5.62, 8.72], [9.11, 4.93, 6.18], [1.86, 3.07, 0.0], [1.19, 5.27, 2.16], [10.1, 3.22, 9.08], [5.84, 10.23, 9.82], [8.72, 4.62, 1.01], [3.45, 1.6, 4.92], [4.11, 3.16, 2.09], [1.4, 4.06, 7.22], [4.98, 8.63, 1.54], [7.58, 9.98, 1.56], [5.21, 6.85, 5.2]], "O": [[4.26, 0.25, 4.04], [8.21, 7.27, 9.27], [6.86, 0.78, 0.48], [3.16, 2.12, 0.86], [0.74, 0.37, 7.3], [6.2, 9.36, 2.64], [5.72, 2.62, 1.94], [5.3, 8.65, 5.07], [9.42, 8.14, 1.03], [4.98, 4.92, 5.49], [6.89, 6.48, 4.83], [5.05, 4.21, 7.91], [4.14, 1.97, 6.47], [9.94, 5.57, 1.98], [3.59, 2.88, 3.8], [3.56, 10.1, 7.31], [9.18, 0.71, 6.2], [2.34, 5.56, 8.07], [6.57, 3.15, 9.93], [6.71, 8.87, 0.35], [8.78, 7.64, 3.51], [4.38, 10.04, 0.54], [3.06, 6.91, 10.21], [6.15, 0.26, 6.69], [6.44, 5.65, 9.5], [0.17, 2.65, 0.45], [2.35, 8.22, 8.22], [9.36, 4.21, 4.64], [9.39, 1.73, 8.68], [1.94, 4.63, 0.76], [3.54, 6.52, 4.41], [7.6, 5.04, 7.16], [7.1, 2.78, 5.95], [0.76, 2.8, 5.74], [3.71, 8.58, 2.74], [3.89, 4.87, 2.49], [8.25, 2.96, 1.44], [8.1, 10.06, 8.35], [2.64, 4.42, 6.0], [4.49, 6.94, 6.92], [9.4, 6.6, 5.86], [7.85, 8.64, 5.97], [1.39, 4.47, 3.7], [2.21, 0.33, 9.78], [0.43, 6.86, 9.47], [10.16, 4.39, 7.5], [5.1, 1.06, 8.91], [1.44, 3.15, 8.78], [2.14, 0.07, 1.97], [1.79, 8.59, 4.27], [9.02, 4.53, 9.79], [10.4, 9.53, 8.97], [1.91, 0.71, 4.77], [2.0, 6.76, 2.26], [9.05, 0.27, 1.86], [5.17, 6.96, 1.03], [4.33, 4.39, 0.01], [6.94, 0.43, 4.29], [7.76, 6.15, 1.34], [5.64, 8.86, 8.48], [10.46, 2.25, 3.29]], "Si": [[0.23, 3.45, 4.31], [9.02, 7.0, 2.07], [1.97, 6.81, 9.07], [4.72, 0.8, 7.38], [9.56, 0.28, 8.01], [6.8, 2.36, 0.83], [2.97, 0.44, 0.67], [8.23, 7.36, 5.07], [5.71, 9.91, 4.14], [5.52, 4.29, 9.48], [2.69, 7.54, 3.48]]}}, "density": {"method": "The volume that VASP's r²SCAN+rVV10 gave after the learned potential's quench.", "known_error": "It was 4% from the measured density (root mean square) in 45 oxide glasses and dense films.", "g_per_cm3": 2.86}, "thermal_conductivity": {"method": "Calculated by the harmonic theory of Allen and Feldman, in r²SCAN+rVV10 without spin, by our plane-wave PAW DFT code. That relaxed the cell's atoms again at its volume, to 0.003 eV/Å, and found its force constants by perturbation theory, at 500 eV and Γ. They were interpolated to 4×4×4 wavevectors, with the long-ranged forces of the Born charges. A mode's diffusivity sums its couplings to the others by the heat flux, and we gave that sum's delta function a Gaussian's standard deviation of 1.6 meV, which is four spacings of the lower half of the modes. The modes have Bose–Einstein statistics, and the structure is frozen at every temperature. Anharmonicity, the long free paths of sound waves, any electrons' heat and a film's interfaces are left out.", "known_error": "It usually reads low, and it failed its check on films. For about 55 bulk oxide glasses at room temperature, it gave a median 0.8 of the measured value, and 0.65 to 1.1 for eight in ten. About a quarter of those were measured as diffusivities, which we multiplied by our own heat capacities. For 19 oxide and nitride films the median was 0.8 too, but that range was 0.5 to 1.6, and it predicted the changes between one laboratory's films no better than assuming none. In–Zn and In–Ga–Zn oxides read 0.45 to 0.75, and no oxide of Hf or Zr could be checked. Other temperatures are nearly unchecked, and the cold values can be much lower still, as Si₃N₄'s was at 100 K.", "at_300_k_w_per_m_k": 1.21, "along_x_y_and_z_at_300_k_w_per_m_k": [1.19, 1.26, 1.19], "by_temperature_w_per_m_k": {"100 K": 0.516, "150 K": 0.774, "200 K": 0.966, "250 K": 1.11, "300 K": 1.21, "400 K": 1.35, "500 K": 1.43, "600 K": 1.49}}, "dielectric_response": {"method": "Perturbation theory in r²SCAN+rVV10 by our DFT code, on a shifted 2×2×2 mesh, with the ions' part from the harmonic modes at Γ. One soft mode can dominate that part in a cell.", "known_error": "These weren't themselves checked against measurements. In 356 oxide cells both constants were a median 2% above those of a method in VASP, whose static constant erred by about 25% against measured oxides. That one was 1.6 to 1.8 times too high for five of nine films with much La or Zr, and only 0.4 to 0.6 of the four highest measured constants, those of Nb₂O₅, SrTa₂O₆, LaLuO₃ and a bismuth borate.", "electronic_dielectric_constant": 2.6, "static_dielectric_constant": 7.96, "mean_born_charges_e": {"Al": 2.77, "O": -1.75, "Si": 3.14}}, "run_times": ["r²SCAN+rVV10 relaxation, perturbation theory with a field and Allen–Feldman sums in our DFT code (98 atoms): 357 s on 16 vCPUs (AMD EPYC)."]}